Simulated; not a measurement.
{"formula": "Sn3Se2Cl2", "space_group": "C2/m", "property": "orbital make-up of the electronic states", "method": {"name": "r²SCAN+rVV10, with Löwdin's projections of the states", "program": "our DFT code", "known_error": "In our tests on 61 crystals, our DFT code and VASP agreed within 0.05 eV on a centre and 1 point on a share nine times in ten, but another choice of orbitals often changes a share by 10 to 60% of itself, and typically moves a centre by 0.1 eV, or by 0.3 for an early metal's d and 0.7 for a metal's p."}, "notes": ["Our DFT code projects the states on free atoms' orbitals, made orthogonal by Löwdin's method, and our own script averages over energy, so counts and shares are approximate.", "A shell's centre is the mean energy of the middle 80% of its filled states, over all its element's atoms, and its marks are the means around their 10% and 90% points. Its count includes its share of the bonds, so a formally empty shell has one too.", "Energies are from the valence-band top, and states are counted down to −17 eV. A shell may have gaps between its marks, so its centre is a mean and needn't be a level. Weight in a distant band can pull a mark far out, and the centre too.", "The shares of the highest filled and the lowest empty state are means over any states that are degenerate with them. Those within 0.3 eV can differ, since a flatter band nearby can outweigh that state.", "The rest of the states lies in shells that aren't named, such as most elements' outer s, or in no orbital, as between the atoms.", "These states are calculated without spin–orbit coupling, which would split Se 4p and Sn 5p."], "caution": "The crystal's structure or ground state is in some doubt; see the notes after the results.", "structure": {"cell": {"a": 15.791, "b": 4.078, "c": 6.29, "beta": 100.82}, "sites": [["Sn", "2a", 0, 0, 0], ["Sn", "4i", 0.2529, 0, 0.7786], ["Se", "4i", 0.1521, 0, 0.3595], ["Cl", "4i", 0.4172, 0, 0.1945]], "relaxed_in": "r²SCAN+rVV10", "starting_structure": "a calculated one from the Alexandria database"}, "values": {"filled_shells": {"Sn 5s": {"electrons_per_atom": 1.8, "centre_eV": -5.99, "lower_mark_eV": -9.0, "upper_mark_eV": -1.1}, "Sn 5p": {"electrons_per_atom": 1.7, "centre_eV": null, "lower_mark_eV": null, "upper_mark_eV": -1.5}, "Se 4p": {"electrons_per_atom": 4.5, "centre_eV": -3.04, "lower_mark_eV": -6.5, "upper_mark_eV": -1.1}, "Cl 3p": {"electrons_per_atom": 5.4, "centre_eV": -3.79, "lower_mark_eV": -5.6, "upper_mark_eV": -2.2}}, "shares_within_0.3_eV_of_the_valence_band_top_percent": {"Se 4p": 51, "Sn 5s": 33, "Sn 5p": 8, "Cl 3p": 6, "the rest": 3}, "shares_within_0.3_eV_of_the_conduction_band_bottom_percent": {"Sn 5p": 61, "Sn 5s": 17, "Se 4p": 11, "Cl 3p": 3, "the rest": 8}, "shares_of_the_highest_filled_state_percent": {"Se 4p": 52, "Sn 5s": 35, "Cl 3p": 8, "Sn 5p": 3, "the rest": 2}, "shares_of_the_lowest_empty_state_percent": {"Sn 5p": 63, "Sn 5s": 17, "Se 4p": 9, "Cl 3p": 2, "the rest": 8}}, "ground_state": {"method": "r²SCAN+rVV10", "program": "our DFT code", "energy_above_hull_meV_per_atom": 54, "magnetic_order": "none"}, "notes_on_the_results": {"notes": ["Part of Sn 5p lies far down, among the s bands, which pull its lower mark down to −13.3 eV, and can pull its centre too, which comes out at −4.57 eV, so neither is given as a value.", "The remaining notes are on the crystal's structure and ground state.", "At its size, the gap in r²SCAN+rVV10 is typically 20 to 40% too narrow, by our tests, and can be under half the real one."]}, "run_times": {"this_property": ["Our DFT code, r²SCAN+rVV10 single point with density of states (7 atoms, 196 k-points, 1,764-point k-mesh for the density of states): 39 s on 16 vCPUs (Intel Xeon)."]}}